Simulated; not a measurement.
{"formula": "ZnS", "space_group": "P6_3mc", "property": "point defect", "of": {"defect": "F on S's site"}, "method": {"name": "HSE06 supercell at one k-point, with the atoms relaxed from where r²SCAN left them after a search in PBEsol, and corrected for its size, with r²SCAN's changes of energy in a larger supercell of 96 atoms", "program": "VASP 6.6.1, with our DFT code for the band gap and the permittivities, and pydefect 0.10.1 for the correction", "known_error": "Twenty donors' levels were 0.13 eV from measured ones on average, but the eight deeper than 0.1 eV were 0.3 off and the worst 1.2; those tests had no larger supercell and no relaxation in the hybrid."}, "notes": ["Charges from +1 to −1 were calculated, in a supercell of 48 atoms whose images lie 9.8 Å apart. There, at one mean-value k-point, away from Γ, VASP relaxed 13 defect structures with PBEsol, and then, with r²SCAN, the best at each charge that the defect held. A relaxation stops, often at its first step in the second functional, once it is predicted to gain under 4 meV more in the first or 8 meV in the second, and that gain is counted. One that runs out of steps may have up to 50 meV left. The size correction (after Kumagai and Oba) uses a static permittivity of 8.2 to 8.8 by axis.", "Only the nearest neighbours are listed, so longer bonds may be left out.", "The remaining notes are on the crystal's structure and ground state.", "The gap in r²SCAN is typically 20 to 30% too narrow, by our tests."], "caution": "Some of these results are doubtful; see the notes after them.", "values": {"host_band_gap_eV": 3.44, "stable_charges": null, "transition_levels": [{"charges": "+1/-1", "above_valence_band_eV": null, "below_conduction_band_eV": null}]}, "structure": {"cell": {"a": 3.806, "c": 6.245}, "sites": [["Zn", "2b", "1/3", "2/3", 0], ["S", "2b", "1/3", "2/3", 0.3743]], "relaxed_in": "r²SCAN", "starting_structure": "a measured one from the Crystallography Open Database"}, "ground_state": {"method": "r²SCAN", "program": "our DFT code", "energy_above_hull_meV_per_atom": 0, "magnetic_order": "none"}, "notes_on_the_results": {"notes": ["VASP then relaxed the perfect cell and four of the defect's structures in HSE06, on the same lattice. The perfect cell's atoms hardly moved. The valence-band top is the perfect cell's highest level, moved by r²SCAN's step from its k-point to the true top, and the gap of 3.4 eV is HSE06's by our DFT code.", "With r²SCAN, VASP also relaxed the states that are stable or nearly so in a larger supercell, of 96 atoms whose images lie 12.5 Å apart, and corrected them likewise. That changed their energies by +0.04 eV at +1, 0.00 eV at 0 and +0.02 eV at −1. HSE06 wasn't run in that cell, and its energies at those charges are given the same changes.", "As the Fermi level rises through the gap, the defect's charge seems to go from +1 to −1. (+1/−1) isn't settled: at a charge of 0, the study in r²SCAN, with self-interaction taken out, traps its electron, and the hybrid binds it less than that study does, and by under 0.6 eV if at all, starting from a structure from that study. Whatever that state's energy, the charges +1 and −1 cross 2.65 eV above the valence-band top and 0.79 eV below the conduction-band bottom, so the donor level is at least that deep. The charge of −1 may not be stable at all, since the state at a charge of 0 may lie lower.", "Counting from the valence-band top, the study from r²SCAN's energies, in the same gap, has (+1/−1) at 2.55 eV.", "At a charge of +1, it has 3 Zn at 2.18 to 2.21 Å, where S had 4 Zn at 2.33 Å (of which 1 Zn is now 3.35 Å away), and lies 0.4 Å off the site. At a charge of −1, it has 3 Zn at 2.01 to 2.42 Å, where S had 4 Zn at 2.33 Å (of which 1 Zn is now 3.04 Å away), and lies 1.1 Å off the site, and one Zn atom has moved 0.8 Å towards the defect's site.", "The defect's own relaxation in HSE06 gained 0.01 eV at +1 and 0.01 eV at −1.", "These further numbers aren't settled. A state at a charge of 0 isn't counted, since a carrier is bound less than in r²SCAN with its self-interaction taken out. If it is counted, then by HSE06's own states, at +1, 0 and −1, the metastable (+1/0) lies 0.50 eV below the conduction-band bottom.", "HSE06 often makes so wide a gap too narrow, by a few tenths of an eV or, in the widest, by over 2 eV, so levels may lie further from one edge or both than is given, and one just inside the true gap may be missed.", "Another form of this crystal is 3 meV per atom lower, so this one may be unstable to a distortion that this supercell can't hold."]}, "run_times": {"this_property": ["Our DFT code, r²SCAN single point (4 atoms, 144 k-points): 4 s on 4 vCPUs (Intel Xeon 6975P-C).", "Our DFT code, HSE06 single point (4 atoms, 144 k-points): 5 s on 16 vCPUs (AMD EPYC).", "Our DFT code, r²SCAN single point with band energies (4 atoms, 320 k-points, bands at 4 k-points): 2 s on 4 vCPUs (AMD EPYC 9R45).", "Our DFT code, r²SCAN DFPT Γ-point phonons, permittivity and Born charges with their ground state (4 atoms, 245 k-points, further k-points of its own for the field's response): 39 s on 4 vCPUs (Intel Xeon Platinum 8488C).", "pydefect, finite-size charge corrections, 23 runs: 2 to 3 s each on 4 vCPUs, summing to 54 s.", "Its runs, timed or not, include those on the perfect crystal, and the semilocal search for the defect's structures."]}}